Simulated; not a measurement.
{"formula": "TlFeS2", "space_group": "C2/m", "property": "altermagnetism and spin splitting", "method": {"name": "r²SCAN", "program": "dft", "known_error": "Its classing of a given order agreed with a second analysis for all 137 antiferromagnets in our tests, so it is as sure as the calculated order and structure."}, "notes": ["The values leave out spin–orbit coupling.", "The remaining notes are on the crystal's structure and ground state.", "r²SCAN can choose the wrong magnetic order, or give one to a crystal that really has none."], "caution": "The crystal's structure or ground state is in some doubt; see the notes after the results.", "structure": {"cell": {"a": 11.929, "b": 5.364, "c": 6.953, "beta": 118.03}, "sites": [["Tl", "4i", 0.1777, 0, 0.6458], ["Fe", "4g", 0, 0.2498, 0], ["S", "4i", 0.166, 0, 0.0832], ["S", "4i", 0.4619, 0, 0.7215]], "relaxed_in": "r²SCAN", "starting_structure": "a measured one from the Crystallography Open Database"}, "values": {"is_altermagnet": false, "largest_spin_moment_within_a_sphere_μB": 3.18}, "measured": ["Measured: ordered moment 1.85 μB (powder, for Fe, neutron diffraction).", "Measured: ordered moment 1.85 μB (for Fe, moment perpendicular to chain)."], "ground_state": {"method": "r²SCAN", "program": "dft", "energy_above_hull_meV_per_atom": 0, "magnetic_order": "antiferromagnetic"}, "notes_on_the_results": {"notes": ["In the calculated order, spins are opposed in all of the Fe–Fe pairs at 2.68 Å. The real crystal's pattern can be another.", "It isn't an altermagnet, since a translation takes one spin's atoms to the other's, which makes the two spins' bands the same at every k-point. None of the orders that were searched is one.", "The remaining notes are on the crystal's structure and ground state.", "Without a U, the gap in r²SCAN of a compound with moments on an open d shell can be several times too narrow."]}}